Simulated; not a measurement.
{"material": "amorphous In₄₇Sn₃₀Zr₂₃ oxide", "nominal_atomic_percent": {"In": 17.0, "O": 63.83, "Sn": 10.85, "Zr": 8.32}, "how_its_cells_were_made": "The learned potential PET-MAD-S 1.6 cooled 6 melts of about 100 atoms (starting temperature 3500 to 4300 K) at 77 to 260 K/ps, with its pressure corrected to DFT's, to 45% of their starting temperature, and then to 300 K in a few ps. VASP, in r²SCAN+rVV10 without spin, then relaxed each glass's atoms and volume at 0 K. Springs kept the hot anions from pairing. So fast a quench leaves more disorder than a real glass has, and the composition may really crystallise or unmix.", "cell": "Number 5 of 6. One cell's values scatter about the glass's.", "atoms_in_the_cell": {"In": 16, "O": 62, "Sn": 11, "Zr": 8}, "structure": {"method": "A learned potential's quench, last relaxed in r²SCAN+rVV10 by our DFT code.", "cubic_cell_side_angstrom": 10.607, "positions_angstrom": {"In": [[1.27, 0.6, 1.16], [1.35, 7.4, 6.08], [10.32, 6.43, 3.42], [6.62, 0.04, 5.54], [0.48, 1.2, 5.66], [3.43, 1.49, 3.96], [3.6, 6.0, 8.82], [3.38, 3.28, 1.06], [5.52, 7.28, 0.9], [8.57, 4.79, 5.77], [0.64, 3.45, 2.88], [4.86, 8.01, 6.25], [9.05, 8.36, 0.4], [8.64, 2.08, 7.67], [9.04, 4.06, 0.43], [8.86, 8.38, 6.35]], "O": [[2.41, 2.83, 7.51], [8.28, 6.59, 7.4], [2.42, 4.64, 10.13], [5.33, 5.81, 7.28], [2.13, 2.07, 2.36], [10.59, 7.95, 7.71], [8.28, 5.39, 9.69], [6.93, 8.91, 7.1], [3.01, 7.84, 4.87], [9.88, 10.43, 6.8], [8.61, 9.85, 9.47], [1.6, 2.88, 4.7], [10.32, 5.08, 1.73], [1.12, 10.04, 3.08], [9.01, 7.8, 2.42], [1.23, 7.45, 2.26], [10.47, 6.94, 10.25], [2.41, 0.55, 5.7], [1.38, 5.69, 4.58], [6.86, 0.71, 3.47], [5.4, 3.43, 0.31], [4.37, 4.36, 2.81], [10.28, 1.3, 9.1], [2.17, 10.16, 8.34], [10.42, 5.38, 6.66], [6.76, 5.91, 2.08], [7.9, 1.66, 5.77], [6.72, 0.62, 0.29], [6.46, 8.72, 2.2], [7.34, 3.95, 7.19], [9.84, 1.0, 3.97], [4.61, 0.42, 9.05], [5.56, 6.91, 4.63], [10.5, 8.25, 4.85], [8.97, 10.26, 1.64], [10.53, 2.79, 6.96], [7.18, 7.81, 9.9], [5.14, 9.22, 0.13], [2.85, 9.86, 1.03], [4.17, 10.11, 3.38], [2.35, 1.87, 10.33], [2.16, 5.97, 7.38], [5.28, 5.87, 10.01], [6.72, 3.83, 4.43], [2.18, 4.87, 2.17], [8.04, 2.59, 9.76], [3.9, 7.22, 2.3], [3.69, 4.67, 5.49], [10.53, 4.31, 9.41], [9.57, 3.77, 4.18], [0.32, 9.74, 10.58], [7.94, 9.14, 4.59], [8.54, 6.44, 4.61], [4.95, 2.85, 7.98], [4.79, 10.13, 6.28], [10.24, 2.18, 1.03], [6.96, 0.87, 8.17], [2.67, 7.38, 10.17], [4.75, 2.04, 5.56], [4.53, 8.24, 8.36], [7.86, 3.06, 1.93], [4.81, 1.86, 2.25]], "Sn": [[3.37, 9.3, 9.77], [5.96, 2.09, 9.55], [2.72, 8.8, 2.82], [5.46, 3.87, 6.21], [6.15, 3.95, 2.28], [1.46, 6.14, 0.7], [7.15, 7.4, 3.52], [6.76, 6.14, 8.69], [9.94, 6.04, 8.53], [5.64, 10.59, 2.0], [8.84, 0.93, 0.11]], "Zr": [[8.19, 2.23, 3.88], [1.56, 4.24, 6.19], [9.75, 9.65, 3.41], [0.17, 9.87, 8.6], [3.76, 1.08, 7.18], [3.38, 5.83, 3.77], [6.44, 9.63, 8.99], [1.16, 2.8, 9.08]]}}, "density": {"method": "The volume that VASP's r²SCAN+rVV10 gave after the learned potential's quench.", "known_error": "It was 4% from the measured density (root mean square) in 45 oxide glasses and dense films.", "g_per_cm3": 6.77}, "thermal_conductivity": {"method": "Calculated by the harmonic theory of Allen and Feldman, in r²SCAN+rVV10 without spin, by our plane-wave PAW DFT code. That relaxed the cell's atoms again at its volume, to 0.003 eV/Å, and found its force constants by perturbation theory, at 500 eV and Γ. They were interpolated to 4×4×4 wavevectors, with the long-ranged forces of the Born charges. A mode's diffusivity sums its couplings to the others by the heat flux, and we gave that sum's delta function a Gaussian's standard deviation of 1.1 meV, which is four spacings of the lower half of the modes. The modes have Bose–Einstein statistics, and the structure is frozen at every temperature. Anharmonicity, the long free paths of sound waves, any electrons' heat and a film's interfaces are left out.", "known_error": "It usually reads low, and it failed its check on films. For about 55 bulk oxide glasses at room temperature, it gave a median 0.8 of the measured value, and 0.65 to 1.1 for eight in ten. About a quarter of those were measured as diffusivities, which we multiplied by our own heat capacities. For 19 oxide and nitride films the median was 0.8 too, but that range was 0.5 to 1.6, and it predicted the changes between one laboratory's films no better than assuming none. In–Zn and In–Ga–Zn oxides read 0.45 to 0.75, and no oxide of Hf or Zr could be checked. Other temperatures are nearly unchecked, and the cold values can be much lower still, as Si₃N₄'s was at 100 K.", "cautions": ["Some of these results are doubtful; see the notes after them."], "at_300_k_w_per_m_k": 0.962, "along_x_y_and_z_at_300_k_w_per_m_k": [0.95, 0.944, 0.991], "by_temperature_w_per_m_k": {"100 K": 0.498, "150 K": 0.681, "200 K": 0.811, "250 K": 0.9, "300 K": 0.962, "400 K": 1.04, "500 K": 1.08, "600 K": 1.1}, "notes_on_the_results": {"cautions": ["In this cell, some interpolated modes away from Γ are imaginary, and are left out."]}}, "dielectric_response": {"method": "Perturbation theory in r²SCAN+rVV10 by our DFT code, on a shifted 2×2×2 mesh, with the ions' part from the harmonic modes at Γ. One soft mode can dominate that part in a cell.", "known_error": "These weren't themselves checked against measurements. In 356 oxide cells both constants were a median 2% above those of a method in VASP, whose static constant erred by about 25% against measured oxides. That one was 1.6 to 1.8 times too high for five of nine films with much La or Zr, and only 0.4 to 0.6 of the four highest measured constants, those of Nb₂O₅, SrTa₂O₆, LaLuO₃ and a bismuth borate.", "electronic_dielectric_constant": 4.64, "static_dielectric_constant": 24.9, "mean_born_charges_e": {"In": 3.43, "O": -2.3, "Sn": 4.27, "Zr": 5.09}}, "notes_on_the_results": {"remarks": ["1 of the 6 melts showed Bragg peaks at first, and ended amorphous only when cooled again, faster."]}, "run_times": ["r²SCAN+rVV10 relaxation, perturbation theory with a field and Allen–Feldman sums in our DFT code (97 atoms): 609 s on 16 vCPUs (AMD EPYC)."]}